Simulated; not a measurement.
{"property": "core-level binding energies and their shifts (XPS)", "surface": "amorphous Al₂O₃ with 7.2 OH per nm²", "species": "BH3 (borane), adsorbed whole. Its B is bonded to 1 O of the surface. Within the slab 1 O–H bond opened and 1 O–H bond formed.", "structure_from": "r²SCAN+rVV10 in our DFT code relaxed it, after a search with a learned potential. It's the lowest structure found in which the adsorbate stays whole, and its reactions, which may lead lower, weren't searched for. In that functional it lies at -1.72 eV from the clean slab and the free adsorbate.", "series": ["Core levels after adsorption of compounds of B on amorphous Al₂O₃ with 7.2 OH per nm², changing the ligands", "Core levels after adsorption of the compounds MH3 on amorphous Al₂O₃ with 7.2 OH per nm², changing the central atom M", "Core levels after adsorption of BH3 on hydroxylated amorphous oxides, changing the oxide"], "slab": "The slab was cut from a glass that the learned potential PET-MAD-S 1.6 quenched from the melt, and that r²SCAN+rVV10 relaxed to zero stress. Its lower part is held, and carries three split water molecules. That potential placed the water, and annealed the slab, and r²SCAN+rVV10 then chose among several forms. Here its cell has 36 Al, 61 O, 17 H and B in all, on 1.11 nm², which makes 0.90 of the added species per nm². This is one patch of 1.1 nm² of one glass, whose sites differ from each other and from other patches'. The clean face is metastable, as a rearranged form of a slab of 111 atoms lies about 1.0 eV lower in r²SCAN+rVV10.", "definition": "A binding energy is the energy that takes one electron out of that atom's core shell, with the other electrons relaxed and the nuclei held, as in the main line of an X-ray photoelectron spectrum (XPS). It counts from the clean face's vacuum level, with the substrate's own lines held where they are on the clean face, as spectra are aligned in practice. A measured spectrum counts from the sample's Fermi level, and so lies several eV lower, so it's the distances between the lines here, the substrate's included, that compare with one. A shift is this line less the other, so that a positive one is a higher binding energy. Its initial-state part is the change in the depth of the shell's Kohn–Sham level without a hole, and its final-state part is the rest, which is negative where the hole is better screened. Satellites, multiplets and vibrations are left out.", "method": "Plane-wave PAW DFT in VASP 6.6.1, in r²SCAN, HSE06 and PBEsol, all on that one structure, with a cutoff of 450 eV, real-space projectors, Gaussian smearing of 0.05 eV, the Γ point, and the Coulomb kernel cut off across the vacuum. The PAW files are Al_GW, O, H and B. Each energy is the difference of two self-consistent total energies, with and without the hole (ΔSCF). The hole is spherical and has no spin, and the rest of the core is frozen. The runs have no spin. The electron leaves the slab. Our own classical correction turns the thin slab, with a hole in every cell, into a thick solid with one hole. It treats the hole as a charge in a layered dielectric (after Komsa and Pasquarello, Phys. Rev. Lett. 110, 095505, 2013), whose permittivity is the slab's own answer to a field in r²SCAN. With a hole the bands' fillings are held, with few or no empty bands, so VASP's warnings of too few bands and of their order are expected. The energy is minimised until a step gains under 3 meV, or for at most 16 steps (twice, if those still gain over 30), in PBEsol from the ground state's orbitals, and then in each other functional from the last one's. That aims at the state which grows out of the ground state, though where the hole pulls an empty level down, electrons can drift into it. Charges are Bader's, from critic2, and count the hole's own. They're only a rough guide to a shift, since a hole makes its atom's basin swell, and the border between two atoms of one element moves easily. So a species' gain of Bader electrons overstates what the hole draws from the slab, most of all where its atom is bonded to the surface. A bond here is a distance within about 0.4 Å of the sum of two covalent radii.", "scale": "The calculation gives only differences, so each functional is made to match one measured line of each element, which no shift depends on: B 1s at 199.98 eV in BCl3 gas (as given by Beach, 1985); O 1s at 539.9 eV in H2O gas (as given by Ozaki et al., 2016); Al 2p3/2 at 72.7 eV from the Fermi level in aluminium (as given by Preobrajenski et al., 2021), with HSE06 made to match r²SCAN on AlCl3 gas instead. ", "known_errors": "Our lab check was on OH, water and small molecules on oxides, half of them on TiO₂. r²SCAN missed 14 measured shifts between two lines of one element in one sample by 0.30 eV on average, or 11% of their mean size (HSE06 by 0.31 eV and PBEsol by 0.29 eV), and by 1.1 at most, and had the right sign in 14 of the 14 of 0.2 eV or more. It missed 4 distances between lines of unlike elements by 0.34 eV on average, or 0.16% (HSE06 by 0.26 eV and PBEsol by 0.53 eV), and by 0.5 at most. That met our own marks. It had no case like this one, with such a species on this sort of substrate, so these values' errors may be larger. The scale of Al is set in a metallic crystal, and carries over to other materials less well. On such scales r²SCAN's binding energies of gases were off from measurements by -0.1 to +0.1 eV for Sn, -1.2 to -0.3 eV for Ti, -1.1 to -0.3 eV for Cr, +0.3 to +0.4 eV for Fe and +0.2 to +0.9 eV for Co (at most 0.3%), and no other element was tested. A distance between such a line and another element's has that error too, and shifts between like compounds should be surer. On the molecules by which we chose the PAW files, r²SCAN's shifts differed on average from those of all-electron PySCF, whose whole core relaxes, by 0.10 eV for B (3%; 5 molecules; 0.12 eV in the final-state part alone), 0.03 eV for O (2%; 8 molecules; 0.05 eV in the final-state part alone) and 0.15 eV for Al (6%; 6 molecules; 0.09 eV in the final-state part alone). In tests on a few insulators and semiconductors, a line moved by 0.03 eV on average and 0.16 at most with the holes twice as far apart, at the same coverage (21 holes, in PBEsol); by 0.03 eV on average and 0.10 at most with a thicker slab (9 holes, in PBEsol); by 0.01 eV on average and 0.08 at most with a finer k-mesh (15 holes, in PBEsol); by 0.03 eV on average and 0.13 at most with a cutoff of 600 eV and exact projectors (9 holes, in r²SCAN). Between our thin slabs of one compound, the distance of the substrate's own lines from each other varies by up to about 0.4 eV (0.7 in SrTiO₃). No shift of a surface species from a free molecule was checked against measurements, and such a one also has the error of the face's vacuum level. The lines are for this coverage, and include the field of the species in the other cells. In three PBEsol tests outside metals, a quarter of the coverage moved a line by 0.14 to 0.37 eV, or 14 to 27% of the species' change to the vacuum level. A line also depends on its structure: bonds 0.02 Å shorter moved one molecule's Hf 4f by 0.22 eV.", "substrate": {"about": "Its own lines are of a hole on one atom near the clean slab's middle, which is only 5 Å under its outermost atoms, moved by their initial-state shifts to the mean of that element's atoms there.", "binding_energy_eV": {"Al 2p3/2": {"r²SCAN": 79.2, "HSE06": 79.16, "PBEsol": 78.93}, "O 1s": {"r²SCAN": 536.03, "HSE06": 535.99, "PBEsol": 536.04}}, "standard_deviation_of_those_atoms'_levels_in_r²SCAN_eV": {"Al": 0.38, "O": 0.44}, "electronic_permittivity_in_the_slab's_middle_in_r²SCAN": 2.8, "change_of_the_vacuum_level_from_the_clean_face's_in_r²SCAN_eV": 0.16}, "lines": [{"line": "B 1s", "atom": "B1", "which_is": "B in BH3, bonded to 3 H, and to O of the surface", "atoms_like_it_with_itself": 1, "bond_lengths_ang": {"H": [1.21, 1.22, 1.23], "surface O": [1.58]}, "height_over_the_clean_face's_outermost_heavy_atom_ang": -0.2, "binding_energy_eV": {"r²SCAN": 193.89, "HSE06": 193.72, "PBEsol": 194.02}, "shifts": [{"from": "free BH3's B bonded to 3 H", "eV": {"r²SCAN": -3.95, "HSE06": -3.97, "PBEsol": -4.17}, "initial-state_part_in_r²SCAN_eV": -1.55, "final-state_part_in_r²SCAN_eV": -2.4}], "in_r²SCAN": {"bader_charge_without_and_with_the_hole_e": [1.9, 0.34], "species'_gain_of_bader_electrons_with_the_hole": 0.37, "correction_for_the_hole's_images_already_included_eV": 2.92}}, {"line": "O 1s", "atom": "O2", "which_is": "surface O bonded to H and Al, and to B of the species", "atoms_like_it_with_itself": 1, "bond_lengths_ang": {"H": [0.96], "Al": [1.82], "species B": [1.58]}, "height_over_the_clean_face's_outermost_heavy_atom_ang": -0.2, "binding_energy_eV": {"r²SCAN": 538.24, "HSE06": 538.2, "PBEsol": 538.22}, "shifts": [{"from": "the substrate's own line", "eV": {"r²SCAN": 2.2, "HSE06": 2.21, "PBEsol": 2.18}, "initial-state_part_in_r²SCAN_eV": 1.2, "final-state_part_in_r²SCAN_eV": 1.0}], "in_r²SCAN": {"bader_charge_without_and_with_the_hole_e": [-1.46, -0.86], "correction_for_the_hole's_images_already_included_eV": 2.9}}, {"line": "O 1s", "atom": "O3", "which_is": "surface O bonded to H and 2 Al", "atoms_like_it_with_itself": 1, "bond_lengths_ang": {"H": [1.01], "Al": [1.79, 1.8]}, "hydrogen_bonds": ["donated to O, 1.64 Å from the H"], "height_over_the_clean_face's_outermost_heavy_atom_ang": -2.5, "binding_energy_eV": {"r²SCAN": 538.07, "HSE06": 538.05, "PBEsol": 537.97}, "shifts": [{"from": "the substrate's own line", "eV": {"r²SCAN": 2.04, "HSE06": 2.06, "PBEsol": 1.93}, "initial-state_part_in_r²SCAN_eV": 1.44, "final-state_part_in_r²SCAN_eV": 0.6}], "in_r²SCAN": {"bader_charge_without_and_with_the_hole_e": [-1.57, -0.92], "correction_for_the_hole's_images_already_included_eV": 2.61}}, {"line": "O 1s", "atom": "O4", "which_is": "surface O bonded to 3 Al", "atoms_like_it_with_itself": 1, "bond_lengths_ang": {"Al": [1.77, 1.79, 1.93]}, "hydrogen_bonds": ["accepted from O, 1.64 Å from the H"], "height_over_the_clean_face's_outermost_heavy_atom_ang": -3.0, "binding_energy_eV": {"r²SCAN": 535.95, "HSE06": 535.9, "PBEsol": 536.02}, "shifts": [{"from": "the substrate's own line", "eV": {"r²SCAN": -0.08, "HSE06": -0.09, "PBEsol": -0.02}, "initial-state_part_in_r²SCAN_eV": -0.2, "final-state_part_in_r²SCAN_eV": 0.12}], "in_r²SCAN": {"bader_charge_without_and_with_the_hole_e": [-1.64, -0.94], "correction_for_the_hole's_images_already_included_eV": 2.61}}], "agreement_of_the_functionals": {"shifts_whose_sign_they_agree_on": 3, "shifts_whose_sign_they_disagree_on": 0, "other_shifts_within_0.1_eV_of_zero_in_one_or_more": 1, "their_mean_span": "0.11 eV, or 5% of the shifts' mean size"}, "clean_face's_top_atoms'_binding_energies_in_r²SCAN_eV": ["O bonded to H and 2 Al, 1.3 Å deep: 537.32", "O bonded to H and 2 Al, 2.4 Å deep: 537.54", "O bonded to H and Al, 0.0 Å deep: 536.31", "O bonded to H and Al, 0.5 Å deep: 537.19", "O bonded to H and 3 Al, 2.9 Å deep: 537.35", "O bonded to 3 Al, 2.8 Å deep: 535.97", "O bonded to 3 Al, 2.8 Å deep: 536.76", "O bonded to 2 Al, 2.5 Å deep: 535.84"], "structure": {"about": "In Å, with z along the outward normal. The atoms with lines are numbered, and the rest of the species and the slab's nearest atoms follow.", "cell_ang": [[10.363, 0.0, 0.0], [-0.074, 10.699, 0.0], [0.0, 0.0, 22.0]], "atoms": ["B1 0.00 0.00 0.00", "O2 -1.15 1.09 -0.01", "O3 1.55 2.45 -2.27", "O4 -0.87 1.63 -2.74", "H -0.51 -1.06 0.31", "H 0.84 0.37 0.78", "H 0.46 -0.08 -1.14", "H -0.83 1.91 0.39", "H 0.62 2.07 -2.19", "Al -1.68 3.12 -3.25", "Al -0.63 -0.04 -3.35", "Al 1.23 4.13 -2.79", "Al 2.46 1.28 -3.28", "Al -2.24 1.22 -1.46", "H -2.21 -2.29 0.37", "O -2.07 -0.43 -2.23", "O -2.74 2.91 -1.69", "O -0.46 4.28 -2.51", "H -0.19 -3.36 -1.10", "O 1.26 0.20 -3.83", "O 3.45 2.34 -4.26", "O -1.65 0.04 -4.88", "H 2.75 -1.71 -1.27", "O -3.78 0.33 -0.78", "O -2.89 -2.54 -0.26", "O -1.32 3.30 -5.12", "O -0.06 -1.73 -3.55", "O 1.44 4.38 -4.52", "O 2.46 5.29 -2.20", "O 4.02 0.65 -2.58", "O -3.79 1.83 -3.87"]}, "run_times": ["the ground state of a slab in VASP, in PBEsol and then r²SCAN and then HSE06, with its answer to a field (115 atoms): 674 s on 16 vCPUs (Intel Xeon).", "a core hole of a slab in VASP, in PBEsol and then r²SCAN and then HSE06, 4 runs (115 atoms): 282 to 423 s each on 16 vCPUs (AMD EPYC, Intel Xeon)."]}